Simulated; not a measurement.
{"formula": "SrTiO3", "space_group": "Pm-3m", "property": "a dopant's or impurity's charge states, levels and formation energy", "of": {"defect": "Mo on Ti's site"}, "series": ["Guests on Ti's site in SrTiO3 (Pm-3m)", "Mo on Ti's site in different crystals"], "results": {"r²SCAN": {"method": {"name": "r²SCAN supercell at one k-point, searched from several starting structures in PBEsol, corrected for its size, and set against HSE06's band edges, with the energies of the states that are stable or nearly so from a larger supercell of 130 atoms", "program": "VASP 6.6.1 for the supercells and the alignment of the band edges, and our DFT code for the host's permittivities, gap in HSE06 and competing phases, with our own scripts for the search, the relaxations and the size correction", "known_error": "As it's run here, against 33 measured levels of 4d and 5d metals on a site (21 in Si or Ge), this method was 0.18 eV off on average, or 14% of the gap (35% at worst), and mostly too high, where guessing mid-gap is 26% off. Any that it didn't find in the gap (5) count as at its edge. That passed our mark. The tests of the method as it's run here weren't blind: the calculation, and our rules for which values count, were refined after results on those cases had been seen, though nothing was fitted to them. Formation energies were checked only for 8 interstitial 3d metals in Si, and were 0.43 eV (16%) from measured ones on average, and mostly too low.", "formation_energies": "They are VASP's, all raised by 0.05 eV, which is our DFT code's difference from it on single points at a charge of +2, each with its own elements. That is because VASP's PAW files here are lighter."}, "values": {"host_band_gap_in_HSE06_eV": 3.33, "stable_charges": [2, 1, 0, -1], "further_charges_may_be_stable": true, "transition_levels": [{"charges": "+2/+1", "rests_on": "the carrier's orbital in the distorted cell without it, which avoids self-interaction", "above_valence_band_eV": 2.56, "below_conduction_band_eV": 0.77, "kind": "electron localised at the defect"}, {"charges": "+1/0", "above_valence_band_eV": null, "below_conduction_band_eV": null}, {"charges": "0/-1", "above_valence_band_eV": 2.86, "below_conduction_band_eV": 0.47}], "formation_energy_with_fermi_level_at_valence_band_top_eV": {"+2": -5.34, "+1": -2.78, "0": 0.06, "-1": 2.91}, "formation_energy_with_fermi_level_in_mid_gap_eV": -2.01, "growth_for_these_energies": {"favours_the_defect": "most", "chemical_potentials_from_elements_at_0_K_eV": {"Mo": -0.19, "Ti": -4.26}, "in_equilibrium_with": ["solid Sr₄TiMo₃O₁₂ (structure by analogy)"]}, "unpaired_electrons": {"+2": 0, "+1": 1, "0": 2, "-1": 3}, "capture_of_a_carrier": {"charge_before": 1, "captures": "hole", "zero_phonon_line_eV": 2.56, "relaxation_energy_eV": 0.73, "mean_phonon_energy_meV": 85, "huang_rhys_factor": 8.6, "classical_barrier_to_nonradiative_capture_eV": 1.15, "emission_peak_if_radiative_eV": 1.83, "emission_width_at_300_K_eV": 0.61}}, "bader_charges": {"method": "Bader's partition of r²SCAN's density in our DFT code, on VASP's structures and spins, in units of e. They are usually much smaller than formal charges.", "by_the_cell's_charge": {"+2": {"guest": 2.88, "atom_that_it_replaces": 2.34, "nearest_neighbours": [{"element": "O", "count": 6, "mean_charge": -1.24, "in_the_perfect_crystal": -1.32}]}, "0": {"guest": 2.4, "atom_that_it_replaces": 2.34, "nearest_neighbours": [{"element": "O", "count": 6, "mean_charge": -1.3, "in_the_perfect_crystal": -1.32}]}, "−1": {"guest": 2.18, "atom_that_it_replaces": 2.34, "nearest_neighbours": [{"element": "O", "count": 6, "mean_charge": -1.32, "in_the_perfect_crystal": -1.32}]}}}, "second_code": {"method": "Our DFT code repeated the stable states in r²SCAN as single points on VASP's structures and spins, with its own PAW files and its own energies of the elements. It then searched each for a lower electronic state, with the spin free and the atoms held. The structures, the band edges, any change in a larger supercell and any hydrogen-like estimate are taken from the first calculation, so those aren't checked. For a localised carrier only the closed shell at its structure was repeated, since its energy is taken from that.", "levels_above_valence_band": {"(+2/+1)": {"VASP_eV": 2.56, "dft_eV": 2.55, "difference_as_percent_of_the_gap": -0.1}, "(0/−1)": {"VASP_eV": 2.86, "dft_eV": 2.84, "difference_as_percent_of_the_gap": -0.6}}, "formation_energy_from_the_elements_in_mid_gap": {"VASP_eV": 2.01, "dft_eV": 2.06, "difference_as_percent": 2.5}, "search_by_charge": {"+2": "It found no state more than 0.05 eV lower.", "0": "It found no state more than 0.05 eV lower.", "−1": "It found no state more than 0.05 eV lower."}}}, "HSE06": {"method": {"name": "HSE06 supercell at one k-point, with the atoms relaxed from where r²SCAN left them after a search in PBEsol, and also from where the other hybrid did, and corrected for its size, with r²SCAN's changes of energy in a larger supercell of 130 atoms", "program": "Our DFT code, after the semilocal runs in VASP 6.6.1, with our own scripts for the search, the relaxations and the size correction", "known_error": "As it's run here, against 33 measured levels of 4d and 5d metals on a site (21 in Si or Ge), this method was 0.12 eV off on average, or 10% of the gap (32% at worst), and mostly too high, where guessing mid-gap is 26% off. Any that it didn't find in the gap (6) count as at its edge. That passed our mark. The tests of the method as it's run here weren't blind: the calculation, and our rules for which values count, were refined after results on those cases had been seen, though nothing was fitted to them."}, "values": {"host_band_gap_eV": 3.33, "stable_charges": [2, 1, 0, -1], "transition_levels": [{"charges": "+2/+1", "above_valence_band_eV": 2.49, "below_conduction_band_eV": 0.84}, {"charges": "+1/0", "above_valence_band_eV": 2.72, "below_conduction_band_eV": 0.62}, {"charges": "0/-1", "above_valence_band_eV": 2.88, "below_conduction_band_eV": 0.45}], "capture_of_a_carrier": {"charge_before": 1, "captures": "hole", "zero_phonon_line_eV": 2.49, "relaxation_energy_eV": 1.02, "mean_phonon_energy_meV": 86, "huang_rhys_factor": 11.9, "classical_barrier_to_nonradiative_capture_eV": 0.53, "emission_peak_if_radiative_eV": 1.47, "emission_width_at_300_K_eV": 0.72}}}, "DD-RSH-CAM": {"method": {"name": "DD-RSH-CAM supercell at one k-point, with the atoms relaxed from where r²SCAN left them after a search in PBEsol, and corrected for its size, with r²SCAN's changes of energy in a larger supercell of 130 atoms", "program": "Our DFT code, after the semilocal runs in VASP 6.6.1, with our own scripts for the search, the relaxations and the size correction", "known_error": "As it's run here, against 31 measured levels of 4d and 5d metals on a site (21 in Si or Ge), this method was 0.17 eV off on average, or 13% of the gap (32% at worst), and mostly too high, where guessing mid-gap is 25% off. Any that it didn't find in the gap (6) count as at its edge. That passed our mark. It gave no value for 2 more. The tests of the method as it's run here weren't blind: the calculation, and our rules for which values count, were refined after results on those cases had been seen, though nothing was fitted to them."}, "values": {"host_band_gap_eV": 4.27, "stable_charges": [2, 1, 0, -1], "further_charges_may_be_stable": true, "transition_levels": [{"charges": "+2/+1", "above_valence_band_eV": 2.78, "below_conduction_band_eV": 1.49}, {"charges": "+1/0", "above_valence_band_eV": 3.04, "below_conduction_band_eV": 1.23}, {"charges": "0/-1", "above_valence_band_eV": 3.26, "below_conduction_band_eV": 1.01}], "capture_of_a_carrier": {"charge_before": 1, "captures": "hole", "zero_phonon_line_eV": 2.78, "relaxation_energy_eV": 1.13, "mean_phonon_energy_meV": 87, "huang_rhys_factor": 13.0, "classical_barrier_to_nonradiative_capture_eV": 0.61, "emission_peak_if_radiative_eV": 1.66, "emission_width_at_300_K_eV": 0.76}}}}, "agreement": "The functionals r²SCAN, HSE06 and DD-RSH-CAM agree that this defect can turn positive (a donor level) or negative (an acceptor level), and that it is stable at a charge of +2, +1, 0 and −1. A level counts here however deep it is, and needn't dope the crystal. Further charges may be stable in r²SCAN and DD-RSH-CAM. Of the levels that can be compared, (+2/+1) differs most: r²SCAN, HSE06 and DD-RSH-CAM put it 77%, 75% and 65% of the way up their gaps, and differ by 12% of the gap. Levels that aren't settled in r²SCAN are left out of this comparison, and may differ more. These results aren't independent: the hybrids start from r²SCAN's structures and spins, or from each other's, and try no other charge, and r²SCAN takes HSE06's band edges.", "formation_energy_from_the_elements_in_mid_gap": {"about": "The guest comes from its element at 0 K, and any atom that it replaces returns to its own, so no compound limits their chemical potentials. The Fermi level is in the middle of HSE06's gap, and each method has its own lowest charge there. The elements have r²SCAN's structures and magnetic orders in each method, but for weak moments and moves worth under 0.05 eV, and any change that r²SCAN found in a larger supercell is added in each. Unless it's noted otherwise, the r²SCAN and rev-vdW-DF2 values are VASP's, shifted by our DFT code's difference from it on single points in r²SCAN. The HSE06 value comes from the same code and supercells as its levels, with no dispersion forces. The rev-vdW-DF2 value comes from single points in VASP on r²SCAN's structures and spins, at each charge within 0.5 eV of the lowest in r²SCAN. HSE06's and rev-vdW-DF2's formation energies haven't been checked against measurements. HSE06's value rests on elemental Mo and Ti, and a hybrid is poorly suited to a metal with partly filled d bands.", "r²SCAN": {"program": "VASP, shifted towards our DFT code", "charge": 2, "energy_eV": 2.06}, "HSE06": {"program": "our DFT code", "charge": 2, "energy_eV": 2.3, "by_charge_with_fermi_level_at_valence_band_top_eV": {"+2": -1.03, "+1": 1.46, "0": 4.18, "−1": 7.05}}, "rev-vdW-DF2": {"program": "VASP, shifted towards our DFT code", "charge": 2, "energy_eV": 1.95}, "agreement": {"on_the_sign": "they agree", "spread_eV": 0.35, "spread_as_percent_of_the_mean_size": 17}}, "explaining_quantities": {"about": "These are for the first supercell, and the charges that came out stable, except those whose energy is only an estimate. Each functional relaxes from the last one's structure, and stops once it's predicted to gain under 8 meV more (16 in r²SCAN, after its first step), so distances may be a few hundredths of an Å off its own minimum, or still the last one's. One k-point can split bonds that should be equal, by as much as 6% for a soft centre in a narrow gap, and so a splitting of that size doesn't show a real distortion. A guest's move off its site may be false too. Orbitals are Kohn–Sham ones at the supercell's one k-point, which misses the band edges, and count from that functional's own valence-band top with no correction for the cell's charge, so they aren't transition levels. The nearest atoms needn't all be bonded.", "host_band_edges_on_r²SCAN's_structure_with_the_mean_potentials_aligned": {"r²SCAN": {"valence_band_top_eV": 0.0, "conduction_band_bottom_eV": 2.24}, "HSE06": {"valence_band_top_eV": -0.7, "conduction_band_bottom_eV": 2.63}}, "r²SCAN": {"moments_and_shares": "within VASP's atomic spheres", "nearest_atoms_of_the_replaced_atom_Å": {"O": [1.95, 1.95, 1.95, 1.95, 1.95, 1.95]}, "by_charge": {"+2": {"no_atom_moved_in_this_functional": true, "nearest_atoms_Å": {"O": [1.91, 1.91, 1.91, 1.91, 1.91, 1.91]}, "guest_off_its_site_Å": 0.0, "largest_move_of_a_host_atom_Å": 0.06, "the_cell's_moment_μB": 0, "highest_filled_orbital": {"eV": -0.18, "percent_on_the_guest": 0}, "lowest_empty_orbital": {"eV": 2.25, "percent_on_the_guest": 48}}, "+1": {"nearest_atoms_Å": {"O": [1.89, 1.89, 1.96, 1.96, 1.97, 1.97]}, "guest_off_its_site_Å": 0.0, "largest_move_of_a_host_atom_Å": 0.07, "percent_of_the_trapped_carrier_on_the_guest": 62}, "0": {"nearest_atoms_Å": {"O": [1.96, 1.96, 1.97, 1.97, 2.01, 2.01]}, "guest_off_its_site_Å": 0.0, "largest_move_of_a_host_atom_Å": 0.06, "the_cell's_moment_μB": 2, "moment_on_the_guest_μB": 1.3, "highest_filled_orbital": {"eV": 1.86, "percent_on_the_guest": 59}, "lowest_empty_orbital": {"eV": 2.36, "percent_on_the_guest": 48}}, "-1": {"nearest_atoms_Å": {"O": [2.0, 2.0, 2.01, 2.01, 2.01, 2.01]}, "guest_off_its_site_Å": 0.0, "largest_move_of_a_host_atom_Å": 0.06, "the_cell's_moment_μB": 3, "moment_on_the_guest_μB": 1.83, "highest_filled_orbital": {"eV": 2.02, "percent_on_the_guest": 56}, "lowest_empty_orbital": {"eV": 2.73, "percent_on_the_guest": 5}}}}, "HSE06": {"moments_and_shares": "Hirshfeld's and Voronoi's, in our DFT code", "nearest_atoms_of_the_replaced_atom_Å": {"O": [1.95, 1.95, 1.95, 1.95, 1.95, 1.95]}, "by_charge": {"+2": {"nearest_atoms_Å": {"O": [1.9, 1.9, 1.9, 1.9, 1.9, 1.91]}, "guest_off_its_site_Å": 0.0, "largest_move_of_a_host_atom_Å": 0.08, "the_cell's_moment_μB": 0, "highest_filled_orbital": {"eV": -0.16, "percent_on_the_guest": 0}, "lowest_empty_orbital": {"eV": 3.38, "percent_on_the_guest": 38}}, "+1": {"nearest_atoms_Å": {"O": [1.87, 1.88, 1.98, 1.98, 1.98, 1.98]}, "guest_off_its_site_Å": 0.0, "largest_move_of_a_host_atom_Å": 0.08, "the_cell's_moment_μB": 1, "moment_on_the_guest_μB": 0.7, "highest_filled_orbital": {"eV": 1.72, "percent_on_the_guest": 51}, "lowest_empty_orbital": {"eV": 3.57, "percent_on_the_guest": 33}}, "0": {"nearest_atoms_Å": {"O": [1.97, 1.97, 1.97, 1.97, 2.03, 2.03]}, "guest_off_its_site_Å": 0.0, "largest_move_of_a_host_atom_Å": 0.08, "the_cell's_moment_μB": 2, "moment_on_the_guest_μB": 1.38, "highest_filled_orbital": {"eV": 1.91, "percent_on_the_guest": 53}, "lowest_empty_orbital": {"eV": 3.58, "percent_on_the_guest": 34}}, "-1": {"nearest_atoms_Å": {"O": [2.02, 2.02, 2.02, 2.02, 2.02, 2.02]}, "guest_off_its_site_Å": 0.0, "largest_move_of_a_host_atom_Å": 0.07, "the_cell's_moment_μB": 3, "moment_on_the_guest_μB": 1.98, "highest_filled_orbital": {"eV": 2.26, "percent_on_the_guest": 52}, "lowest_empty_orbital": {"eV": 3.85, "percent_on_the_guest": 3}}}}, "DD-RSH-CAM": {"moments_and_shares": "Hirshfeld's and Voronoi's, in our DFT code", "nearest_atoms_of_the_replaced_atom_Å": {"O": [1.95, 1.95, 1.95, 1.95, 1.95, 1.95]}, "by_charge": {"+2": {"nearest_atoms_Å": {"O": [1.89, 1.89, 1.89, 1.89, 1.89, 1.9]}, "guest_off_its_site_Å": 0.0, "largest_move_of_a_host_atom_Å": 0.08, "the_cell's_moment_μB": 0, "highest_filled_orbital": {"eV": -0.16, "percent_on_the_guest": 0}, "lowest_empty_orbital": {"eV": 4.18, "percent_on_the_guest": 43}}, "+1": {"nearest_atoms_Å": {"O": [1.87, 1.87, 1.98, 1.98, 1.98, 1.98]}, "guest_off_its_site_Å": 0.0, "largest_move_of_a_host_atom_Å": 0.09, "the_cell's_moment_μB": 1, "moment_on_the_guest_μB": 0.74, "highest_filled_orbital": {"eV": 1.54, "percent_on_the_guest": 51}, "lowest_empty_orbital": {"eV": 4.38, "percent_on_the_guest": 39}}, "0": {"nearest_atoms_Å": {"O": [1.97, 1.97, 1.97, 1.97, 2.04, 2.04]}, "guest_off_its_site_Å": 0.0, "largest_move_of_a_host_atom_Å": 0.09, "the_cell's_moment_μB": 2, "moment_on_the_guest_μB": 1.47, "highest_filled_orbital": {"eV": 1.79, "percent_on_the_guest": 54}, "lowest_empty_orbital": {"eV": 4.42, "percent_on_the_guest": 39}}, "-1": {"nearest_atoms_Å": {"O": [2.04, 2.04, 2.04, 2.04, 2.04, 2.04]}, "guest_off_its_site_Å": 0.0, "largest_move_of_a_host_atom_Å": 0.09, "the_cell's_moment_μB": 3, "moment_on_the_guest_μB": 2.16, "highest_filled_orbital": {"eV": 2.15, "percent_on_the_guest": 56}, "lowest_empty_orbital": {"eV": 4.79, "percent_on_the_guest": 3}}, "-4": {"is_settled": false, "nearest_atoms_Å": {"O": [2.04, 2.04, 2.05, 2.05, 2.05, 2.06]}, "guest_off_its_site_Å": 0.01, "largest_move_of_a_host_atom_Å": 0.27, "the_cell's_moment_μB": 0, "moment_on_the_guest_μB": 2.23, "highest_filled_orbital": {"eV": 2.42, "percent_on_the_guest": 0}, "lowest_empty_orbital": {"eV": 5.05, "percent_on_the_guest": 2}}}}}, "structure": {"host": {"relaxed_in": "r²SCAN", "relaxed_by": "our DFT code", "cell": {"a": 3.907}, "sites": [["Sr", "1a", 0, 0, 0], ["Ti", "1b", 0.5, 0.5, 0.5], ["O", "3c", 0, 0.5, 0.5]], "starting_structure": "a measured one from the Crystallography Open Database"}, "defect_in_r²SCAN": {"supercell_vectors_Å": [[3.907, 7.813, 3.907], [3.907, 3.907, -7.813], [-3.907, 7.813, -3.907]], "the_16_nearest_atoms_from_the_guest_by_charge_Å": {"+2": [["O", 0.01, -1.91, 0.0], ["O", 0.0, 0.0, 1.91], ["O", -1.91, 0.0, -0.01], ["O", 0.0, 1.91, 0.0], ["O", 0.0, 0.0, -1.91], ["O", 1.91, 0.0, 0.0], ["Sr", 1.98, -1.98, 1.98], ["Sr", 1.98, 1.97, 1.98], ["Sr", -1.98, -1.97, -1.98], ["Sr", -1.98, 1.98, -1.98], ["Sr", 1.98, -1.97, -1.98], ["Sr", 1.98, 1.97, -1.98], ["Sr", -1.98, 1.98, 1.98], ["Sr", -1.98, -1.97, 1.98], ["Ti", -0.01, 3.95, -0.01], ["Ti", 0.01, -3.96, 0.01]], "+1": [["O", -1.89, 0.0, 0.0], ["O", 1.89, 0.0, 0.01], ["O", 0.0, -1.96, 0.0], ["O", 0.01, -0.01, -1.96], ["O", 0.0, 0.01, 1.97], ["O", 0.0, 1.97, 0.0], ["Sr", 1.98, -1.97, -1.97], ["Sr", -1.98, 1.96, 1.97], ["Sr", -1.98, -1.97, -1.98], ["Sr", 1.98, 1.96, 1.98], ["Sr", -1.98, 1.97, -1.98], ["Sr", 1.97, -1.97, 1.98], ["Sr", 1.98, 1.97, -1.98], ["Sr", -1.97, -1.97, 1.98], ["Ti", -0.02, 3.92, 0.0], ["Ti", 0.02, -3.92, 0.01]], "0": [["O", 0.0, 0.0, -1.96], ["O", 0.0, 0.0, 1.96], ["O", -1.97, -0.01, -0.01], ["O", 1.97, 0.01, 0.01], ["O", 0.0, -2.01, 0.0], ["O", 0.0, 2.01, 0.0], ["Sr", -1.97, -1.96, -1.97], ["Sr", -1.97, 1.96, -1.97], ["Sr", 1.97, -1.96, 1.96], ["Sr", 1.97, 1.96, 1.97], ["Sr", -1.97, 1.96, 1.97], ["Sr", -1.96, -1.96, 1.97], ["Sr", 1.97, 1.96, -1.97], ["Sr", 1.97, -1.96, -1.97], ["Ti", 0.0, 3.9, 0.0], ["Ti", 0.0, -3.9, 0.0]], "-1": [["O", 0.0, -2.0, -0.01], ["O", 0.0, 2.0, 0.01], ["O", 0.02, 0.01, -2.01], ["O", -0.02, 0.0, 2.01], ["O", -2.01, -0.01, -0.01], ["O", 2.01, 0.01, 0.01], ["Sr", -1.97, 1.95, -1.97], ["Sr", 1.97, -1.95, 1.97], ["Sr", -1.97, -1.96, -1.97], ["Sr", 1.97, 1.96, 1.97], ["Sr", 1.97, 1.97, -1.96], ["Sr", -1.97, -1.97, 1.96], ["Sr", 1.96, -1.97, -1.97], ["Sr", -1.96, 1.97, 1.97], ["Ti", -3.9, 0.0, 0.0], ["Ti", 0.0, 3.9, 0.0]]}}}, "notes": {"on all the methods": ["The perfect crystal gains by a distortion that a defect or a carrier set off in another calculation, so it is probably unstable at 0 K. These numbers count from the undistorted form, and a state whose cell has taken up that distortion comes out too low.", "Charges from +2 to −4 were calculated, in a supercell of 60 atoms whose images lie 9.6 Å apart. There, at one mean-value k-point, away from Γ, VASP relaxed 49 defect structures with PBEsol, and then, with r²SCAN, the best at each charge that the defect held. A relaxation stops, often at its first step in the second functional, once it is predicted to gain under 4 meV more in the first or 8 meV in the second (16 after its first step), and that gain is counted. One that runs out of steps may have up to 50 meV left. The size correction (after Kumagai and Oba) uses a static permittivity taken as over 200. In our DFT code's perturbation theory with r²SCAN a polar vibration is imaginary, at 91i cm⁻¹, so the crystal has no static permittivity of its own, and that vibration is taken as real and very soft. Of the structures in PBEsol, 24 began from random distortions, at charges of +2, +1, 0 and −1. Where PBEsol left other forms near the best there, the lowest few were relaxed in r²SCAN too. That stage found no clearly lower state that is counted. Since the first supercell's size can decide between close structures, two more of them, at charges of 0 and −1, were relaxed in r²SCAN in a larger one too. No clearly lower state came of that.", "Only the nearest neighbours are listed, so longer bonds may be left out.", "Every value leaves out spin–orbit coupling, which in r²SCAN narrows the host's gap by 0.02 eV (1%).", "The host was relaxed with its symmetry kept. On a coarser k-mesh that both codes took, VASP's gap with the supercell's PAW files differs from our DFT code's in HSE06 by −0.077 eV (−2.3%), and in DD-RSH-CAM by −0.089 eV (−2.1%). The conduction-band bottom is set by our DFT code's gap, so depths below it from VASP's cells would change by as much against VASP's own.", "DD-RSH-CAM's share of exact exchange comes from the electronic permittivity in r²SCAN, and wasn't made self-consistent. Fitted to the screening in the random-phase approximation on r²SCAN's bands, its inverse range is 1.43 Å⁻¹.", "The search can still miss a lower structure. In 91 settled defects of a random sample, twelve further random starting structures at each charge that they held lowered the least energy at some Fermi level by over 0.1 eV in 11, in r²SCAN's first supercell. The median of those falls was 0.4 eV (17% of the gap), and the largest 1.9 eV. Counting unstable charges too, 27 of 424 states fell by over 0.1 eV. This record's values include no such further random structures.", "To scale any error here, 0.1 eV is 3% of this crystal's gap in HSE06. The tests and other runs of ours that the methods' notes cite mostly used earlier builds of the programs."], "on r²SCAN": ["Aligned by the mean electrostatic potential, HSE06's valence-band top lies 0.70 eV below r²SCAN's, and its conduction-band bottom 0.39 eV above r²SCAN's, whose gap is 2.24 eV with the supercell's settings. Unless it is said below, a deep level stays put while those edges move, so its depth changes by that edge's shift.", "With r²SCAN, VASP also relaxed the states that are stable or nearly so in a larger supercell, of 130 atoms whose images lie 12.4 Å apart, and corrected them likewise. That changed their energies by +0.14 eV at +2, −0.06 eV at +1, −0.03 eV at +1 with the electron trapped, −0.15 eV at 0 and −0.19 eV at −1. The results include those changes, while the structures are the first cell's. Any other charge takes the change of the nearest one that was repeated without a trapped carrier. Counting from the valence-band top, the first cell alone gave (+2/+1) at 2.72 eV; (+1/−1) at 2.93 eV. A still larger cell might move (+2/+1) and the formation energy by up to as much again, either way.", "At the level (+2/+1) the electron is localised on a single Mo (one with 6 O neighbours). Its energy is taken from the orbital that it fills, in the distorted cell with that orbital empty, since r²SCAN would spread it out, and moves with the conduction-band bottom from r²SCAN to HSE06. The level (+1/0) isn't settled, since if the localised electron comes out too deep, it comes out too near the conduction band. The crossing (+2/0) doesn't depend on that, and lies 2.70 eV above the valence-band top.", "At a charge of +2, it has 6 O at 1.91 Å, where Ti had 6 O at 1.95 Å. At a charge of 0, with two unpaired electrons and 71% of the atoms' spin on one Mo, it has 6 O at 1.96 to 2.01 Å, where Ti had 6 O at 1.95 Å. At a charge of −1, with three unpaired electrons and 66% of the atoms' spin on one Mo, it has 6 O at 2.01 Å, where Ti had 6 O at 1.95 Å. At a charge of +1 the defect has the localised electron. 62% of its orbital is on one Mo. The Mo's 6 bonds to O, of 1.91 Å, change by between −0.02 and +0.06 Å.", "At a charge of +1 the defect can capture a hole from the valence-band top, which frees 2.56 eV. The atoms then move, by 0.9 amu^½ Å in mass-weighted distance, and give 0.73 eV to phonons, so the emission peaks at 1.83 eV. That relaxation includes its change of −0.05 eV from the first supercell to the larger one in r²SCAN, since that cell changed the two charges' energies unequally. Of the first supercell's 0.78 eV, 0.42 eV is the correction for the cell's size, mostly for the ions' polarisation beyond it. The motion and its forces are only those within the cell. By the forces that set off that motion, the phonons' mean energy is 85 meV, and so the Huang–Rhys factor is 8.6. That makes the band 0.58 eV wide at half its height in the cold, and 0.61 eV at 300 K. The two states' parabolas cross 1.2 eV up, which is the classical barrier to capture without light. Any error in HSE06's gap passes into these energies. Stiff modes rule the phonons' mean energy, so the Huang–Rhys factor is a lower bound. This isn't the light of a transition within Mo's own d or f shells, which wasn't calculated. The hole is taken from its band's edge, though by this method it first traps itself in this crystal, by perhaps 0.15 eV, which would lower the zero-phonon line by as much. In our tests of an earlier version of this method in GaN, emission peaks were 0.15 to 0.9 eV too low, or 4 to 26% of its gap.", "Where Mo has a partly filled d or f shell, its levels are less sure, since r²SCAN misplaces such a shell. At a charge of −2 a state with two unpaired electrons lay lowest in PBEsol, but had some of its charge in a band. So the one that was kept, with no unpaired electrons, may be an excited state, and that charge more stable than it seems.", "These numbers aren't settled, and are only for information. With the Fermi level at the valence-band top, the formation energy came out at 7.53 eV at a charge of −2 and 15.47 eV at −4. Counted from the valence-band top, the runs put the level (+1/0) at 2.84 eV.", "O₂ is taken as no richer than at 1000 K and 1 bar, and all else is at 0 K. With the Fermi level less than 2.78 eV above the valence-band top, or less than 0.42 eV below the conduction-band bottom, its energy is below zero, so it would form until it had pushed the Fermi level back.", "The charges +1 and 0 are stable by 0.14 eV at most, which is within this method's error, so they may not all be stable. In such a compound of Ti, HSE06's gap may be too wide as well as too narrow, and the levels' depths err with it. The edges' error also passes into the formation energies of charged states, and of those with a shallow or localised carrier.", "The chemical potentials rest on energies at 0 K in r²SCAN, by our DFT code, of the elements, the host and any competing phases, each relaxed within its symmetry and searched for lower magnetic states in small cells. Those phases were picked from lists of known and predicted crystals by earlier calculations and learned potentials' estimates, so one may have been missed. Unmeasured cells that seem to be only the host with a little of the guest weren't counted.", "The formation energy depends only on the difference between the two chemical potentials, and other pairs may give the same.", "The potentials depend on a compound of which our lists have no measured structure. If it isn't really so stable, the defect would usually cost less."], "on HSE06": ["Our DFT code then relaxed the perfect cell and nine of the defect's structures in HSE06, on the same lattice. The perfect cell's atoms hardly moved. The valence-band top is the perfect cell's highest level, moved by HSE06's step from its k-point to the true top, and the gap of 3.3 eV is HSE06's by our DFT code.", "At each structure's end our DFT code searched for a lower electronic state, with the net spin free. The atoms were held in that search, so it can miss a state that is lower only once they have moved. At a charge of −2 it found a state 0.92 eV lower, with a net moment of 2.0 μB, which isn't counted, since a carrier is in a band or a wide orbital there, which gains too much by exchange with itself in so small a cell. At a charge of −4 it found a state 0.64 eV lower, with a net moment of 0.0 μB, which isn't counted, since a carrier is in a band or a wide orbital there, which gains too much by exchange with itself in so small a cell.", "At a charge of −4 the defect was also relaxed from the structure and spin that it has in DD-RSH-CAM, which gave no clearly lower state that it holds tightly.", "With r²SCAN, VASP also relaxed the states that are stable or nearly so in a larger supercell, of 130 atoms whose images lie 12.4 Å apart, and corrected them likewise. That changed their energies by +0.14 eV at +2, −0.03 eV at +1, −0.15 eV at 0 and −0.19 eV at −1. HSE06 wasn't run in that cell, and its energies at those charges are given the same changes. A still larger cell might move a level by up to as much again, either way. Any other charge takes the change of the nearest one that was repeated without a trapped carrier. Where its own electron is spread and not trapped, that state takes the change of the one without it.", "As the Fermi level rises through the gap, the defect's charge goes from +2 to +1, then 0, then −1. (+2/+1) lies 2.49 eV above the valence-band top and 0.84 eV below the conduction-band bottom. (+1/0) lies 2.72 eV above the valence-band top and 0.62 eV below the conduction-band bottom. (0/−1) lies 2.88 eV above the valence-band top and 0.45 eV below the conduction-band bottom.", "Counting from the valence-band top, the study from r²SCAN's energies, in the same gap, has (+2/+1) at 2.56 eV; (+1/0) unsettled at 2.84 eV; (0/−1) at 2.86 eV. That study's energy at a charge of +1 isn't plain r²SCAN's, whose self-interaction tends to spread a carrier. The trapped electron's energy is taken from its orbital, as calculated in the same structure without that carrier.", "At a charge of +2, it has 6 O at 1.90 Å, where Ti had 6 O at 1.95 Å. At a charge of +1, with one unpaired electron and 66% of the atoms' spin on one Mo, it has 6 O at 1.87 to 1.98 Å, where Ti had 6 O at 1.95 Å. At a charge of 0, with two unpaired electrons and 69% of the atoms' spin on one Mo, it has 6 O at 1.97 to 2.03 Å, where Ti had 6 O at 1.95 Å. At a charge of −1, with three unpaired electrons and 66% of the atoms' spin on one Mo, it has 6 O at 2.02 Å, where Ti had 6 O at 1.95 Å.", "The defect's own relaxation in HSE06 gained 0.04 eV at +2, 0.02 eV at +1, 0.02 eV at 0, 0.06 eV at −1, 0.13 eV at −2 and 0.12 eV at −4. With self-interaction taken out, the study in r²SCAN traps an electron 0.77 eV from the conduction-band bottom, at a charge of +1. Methods can differ by half an eV or more on such a carrier, even on one structure.", "At a charge of +1 the defect can capture a hole from the valence-band top, which frees 2.49 eV. The atoms then move, by 1.2 amu^½ Å in mass-weighted distance, and give 1.02 eV to phonons, so the emission peaks at 1.47 eV. Of that relaxation, 0.48 eV is the correction for the cell's size, mostly for the ions' polarisation beyond it. The motion and its forces are only those within the cell. By the forces that set off that motion, the phonons' mean energy is 86 meV, and so the Huang–Rhys factor is 12. That makes the band 0.70 eV wide at half its height in the cold, and 0.72 eV at 300 K. The two states' parabolas cross 0.53 eV up, which is the classical barrier to capture without light. Any error in HSE06's gap passes into these energies. Stiff modes rule the phonons' mean energy, so the Huang–Rhys factor is a lower bound. This isn't the light of a transition within Mo's own d or f shells, which wasn't calculated. This hybrid's light, as it's calculated here, wasn't checked against measurement.", "Where Mo has a partly filled d or f shell, its levels are less sure, since its starting structures and spins come from semilocal functionals, and a hybrid too can misplace such a shell.", "The charges +1 and 0 are stable by 0.11 eV at most, which is within this method's error, so they may not all be stable. In such a compound of Ti, HSE06's gap may be too wide as well as too narrow, and the levels' depths err with it."], "on DD-RSH-CAM": ["Our DFT code then relaxed the perfect cell and eight of the defect's structures in DD-RSH-CAM, on the same lattice. The perfect cell's atoms hardly moved. The valence-band top is the perfect cell's highest level, moved by DD-RSH-CAM's step from its k-point to the true top, and the gap of 4.3 eV is DD-RSH-CAM's by our DFT code. DD-RSH-CAM's share of exact exchange falls from 100% at short range to 18% at long range, which is the inverse of the crystal's electronic permittivity, and is half way between at 0.3 Å. Where a band edge is made of d levels whose shell isn't full, DD-RSH-CAM's gap can be far too wide: by 1 to 3 eV in the monoxides from MnO to NiO (Liu et al., 2020, J. Phys.: Condens. Matter 32, 015502). In our tests it is 0.7 eV too wide in TiO₂, whose shell is empty, and in LiCoO₂, whose cobalt has no moment, it is 6.5 eV where HSE06 gives 4.2.", "A charge of −4 isn't counted, since its last carriers may belong to the host, and stay near the defect only in so small a cell. But it may be a real state of the defect.", "At each structure's end our DFT code searched for a lower electronic state, with the net spin free. The atoms were held in that search, so it can miss a state that is lower only once they have moved. At a charge of −2 it found a state 1.23 eV lower, with a net moment of 2.0 μB, which isn't counted, since a carrier is in a band or a wide orbital there, which gains too much by exchange with itself in so small a cell. At a charge of −4 the state that counts is that search's, with opposed moments and no net spin, and lies 2.59 eV below the state with no net spin from which the search began, which is part of its gain on relaxing.", "With r²SCAN, VASP also relaxed the states that are stable or nearly so in a larger supercell, of 130 atoms whose images lie 12.4 Å apart, and corrected them likewise. That changed their energies by +0.14 eV at +2, −0.03 eV at +1, −0.15 eV at 0 and −0.19 eV at −1. DD-RSH-CAM wasn't run in that cell, and its energies at those charges are given the same changes. A still larger cell might move a level by up to as much again, either way. Any other charge takes the change of the nearest one that was repeated without a trapped carrier. Where its own electron is spread and not trapped, that state takes the change of the one without it.", "As the Fermi level rises through the gap, the defect's charge seems to go from +2 to +1, then 0, then −1, then −4. (+2/+1) lies 2.78 eV above the valence-band top and 1.49 eV below the conduction-band bottom. (+1/0) lies 3.04 eV above the valence-band top and 1.23 eV below the conduction-band bottom. (0/−1) lies 3.26 eV above the valence-band top and 1.01 eV below the conduction-band bottom. (−1/−4) isn't settled: at a charge of −3, its hole might trap itself in so polar a crystal, and no distortion that would trap it was calculated. Whatever that state's energy, the charges −2 and −4 cross 3.10 eV above the valence-band top and 1.17 eV below the conduction-band bottom. The charge of −1 may not be stable at all, since the state at a charge of −3 may lie lower.", "Counting from the valence-band top, the study from r²SCAN's energies, in HSE06's gap of 3.3 eV, has (+2/+1) at 2.56 eV; (+1/0) unsettled at 2.84 eV; (0/−1) at 2.86 eV. That puts (+2/+1) 0.77 eV and (0/−1) 0.47 eV below HSE06's conduction-band bottom. That study's energy at a charge of +1 isn't plain r²SCAN's, whose self-interaction tends to spread a carrier. The trapped electron's energy is taken from its orbital, as calculated in the same structure without that carrier.", "At a charge of +2, it has 6 O at 1.89 Å, where Ti had 6 O at 1.95 Å. At a charge of +1, with one unpaired electron and 68% of the atoms' spin on one Mo, it has 6 O at 1.87 to 1.98 Å, where Ti had 6 O at 1.95 Å. At a charge of 0, with two unpaired electrons and 73% of the atoms' spin on one Mo, it has 6 O at 1.97 to 2.04 Å, where Ti had 6 O at 1.95 Å. At a charge of −1, with three unpaired electrons and 72% of the atoms' spin on one Mo, it has 6 O at 2.04 Å, where Ti had 6 O at 1.95 Å. At a charge of −4, it has 6 O at 2.05 Å, where Ti had 6 O at 1.95 Å.", "The defect's own relaxation in DD-RSH-CAM gained 0.08 eV at +2, 0.03 eV at +1, 0.03 eV at 0, 0.16 eV at −1, 0.33 eV at −2 and 2.87 eV at −4. With self-interaction taken out, the study in r²SCAN traps an electron 0.77 eV from the conduction-band bottom, at a charge of +1. Methods can differ by half an eV or more on such a carrier, even on one structure.", "At a charge of +1 the defect can capture a hole from the valence-band top, which frees 2.78 eV. The atoms then move, by 1.2 amu^½ Å in mass-weighted distance, and give 1.13 eV to phonons, so the emission peaks at 1.66 eV. Of that relaxation, 0.50 eV is the correction for the cell's size, mostly for the ions' polarisation beyond it. The motion and its forces are only those within the cell. By the forces that set off that motion, the phonons' mean energy is 87 meV, and so the Huang–Rhys factor is 13. That makes the band 0.74 eV wide at half its height in the cold, and 0.76 eV at 300 K. The two states' parabolas cross 0.61 eV up, which is the classical barrier to capture without light. Any error in DD-RSH-CAM's gap passes into these energies. Stiff modes rule the phonons' mean energy, so the Huang–Rhys factor is a lower bound. This isn't the light of a transition within Mo's own d or f shells, which wasn't calculated. This hybrid's light, as it's calculated here, wasn't checked against measurement.", "Where Mo has a partly filled d or f shell, its levels are less sure, since its starting structures and spins come from semilocal functionals, and a hybrid too can misplace such a shell.", "These further numbers aren't settled. By DD-RSH-CAM's own states, at +2, +1, 0, −1, −2 and −4, (−1/−4) lies 0.37 eV below the conduction-band bottom.", "The charge 0 is stable by only 0.11 eV, which is within this method's error, so it may not be stable at all."]}, "run_times": ["HSE06 single point, with a search for lower states, in our DFT code, 2 runs (60 atoms): 113 to 207 s each on 8 vCPUs (AMD EPYC).", "HSE06 relaxation, with a search for lower states, in our DFT code, 10 runs (60 atoms): 83 to 3,866 s each on 8 vCPUs (AMD EPYC, Intel Xeon).", "HSE06 band edges of the host in our DFT code (5 atoms): 6 s on 16 vCPUs (AMD EPYC).", "DD-RSH-CAM single point, with a search for lower states, in our DFT code, 2 runs (60 atoms): 386 to 491 s each on 8 vCPUs (AMD EPYC, Intel Xeon).", "DD-RSH-CAM relaxation, with a search for lower states, in our DFT code, 10 runs (60 atoms): 120 to 7,999 s each on 8 vCPUs (AMD EPYC, Intel Xeon).", "DD-RSH-CAM band edges of the host in our DFT code (5 atoms): 7 s on 16 vCPUs (AMD EPYC).", "HSE06 single point of a reference in our DFT code, 2 runs (1 to 2 atoms): 21 to 37 s each on 8 vCPUs (AMD EPYC).", "r²SCAN single point, with a search for lower states, in our DFT code, 5 runs (60 atoms): 43 to 104 s each on 8 vCPUs (AMD EPYC, Intel Xeon).", "r²SCAN single point of a reference in our DFT code, 2 runs (1 to 2 atoms): 4 to 6 s each on 8 vCPUs (AMD EPYC)."]}